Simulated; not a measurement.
{"formula": "Sr3LaAl8", "space_group": "P3m1", "property": "electric field gradients and quadrupole couplings", "method": {"name": "r²SCAN", "program": "dft", "known_error": "In our tests on 74 crystals, 83 quadrupole couplings of various elements lay typically 10% from the measured ones, and within 25% four times in five, though small ones can be far off."}, "notes": ["The gradients are for atoms at rest. Vzz is the tensor's principal value of largest size. A coupling is the size of eQVzz/h, for the isotope's tabulated quadrupole moment Q (Stone, IAEA, INDC(NDS)-0833, 2021). A site's number counts its element's sites in the structure's order."], "caution": "Some of these results are doubtful; see the notes after them.", "values": {"sites": {"La": {"Vzz_1e21_V_per_m2": 3.23, "asymmetry": 0.0, "isotope": "139La", "quadrupole_coupling_size_MHz": 16.1, "highest_NQR_line_MHz": 3.45}, "Sr1": {"Vzz_1e21_V_per_m2": 0.29, "asymmetry": 0.0, "isotope": "87Sr", "quadrupole_coupling_size_MHz": 2.16, "highest_NQR_line_MHz": 0.359}, "Sr2": {"Vzz_1e21_V_per_m2": 0.87, "asymmetry": 0.0, "isotope": "87Sr", "quadrupole_coupling_size_MHz": 6.44, "highest_NQR_line_MHz": 1.07}, "Sr3": {"Vzz_1e21_V_per_m2": 0.95, "asymmetry": 0.0, "isotope": "87Sr", "quadrupole_coupling_size_MHz": 6.99, "highest_NQR_line_MHz": 1.16}, "Al1": {"Vzz_1e21_V_per_m2": 1.51, "asymmetry": 0.0, "Vzz_axis": "along c", "isotope": "27Al", "quadrupole_coupling_size_MHz": 5.34, "highest_NQR_line_MHz": 1.6}, "Al2": {"Vzz_1e21_V_per_m2": 1.6, "asymmetry": 0.0, "Vzz_axis": "along c", "isotope": "27Al", "quadrupole_coupling_size_MHz": 5.68, "highest_NQR_line_MHz": 1.7}, "Al3": {"Vzz_1e21_V_per_m2": 1.06, "asymmetry": 1.0, "isotope": "27Al", "quadrupole_coupling_size_MHz": 3.75, "highest_NQR_line_MHz": 0.994}, "Al4": {"Vzz_1e21_V_per_m2": 0.95, "asymmetry": 0.36, "Vzz_axis": "at 31° to its shortest bond (to Al)", "isotope": "27Al", "quadrupole_coupling_size_MHz": 3.35, "highest_NQR_line_MHz": 0.981}}}, "structure": {"cell": {"a": 5.825, "c": 9.527}, "sites": [["La", "1a", 0, 0, 0], ["Sr", "1a", 0, 0, 0.3633], ["Sr", "1b", "1/3", "2/3", 0.4965], ["Sr", "1b", "1/3", "2/3", 0.8619], ["Al", "1c", "2/3", "1/3", 0.4356], ["Al", "1c", "2/3", "1/3", 0.9308], ["Al", "3d", 0.4986, 0.5014, 0.1764], ["Al", "3d", 0.8361, 0.1639, 0.6833]], "relaxed_in": "r²SCAN", "starting_structure": "a guess, made by putting other elements into a known structure and scaling its cell"}, "ground_state": {"method": "r²SCAN", "program": "dft", "energy_above_hull_meV_per_atom": 40, "magnetic_order": "none"}, "notes_on_the_results": {"notes": ["At Al4, a coarser mesh of k-points changes the gradient by 7%.", "By Löwdin's projections, Al1's p orbital along the axis of Vzz holds 0.60 electrons, and the two across it 0.75 each on average; Al2's p orbital along the axis of Vzz holds 0.61 electrons, and the two across it 0.76 each on average; Al3's p orbital along the axis of Vzz holds 0.64 electrons, and the two across it 0.76 each on average. These counts move charge from anions to cations, so they compare only between sites with like neighbours, and to about 0.03 electron. In our tests an imbalance of under 0.2 electron followed the gradient poorly.", "At La, Sr1, Sr2 and Sr3, a coarser mesh of k-points may change the gradient by up to a quarter, or by 0.04 × 10²¹ V/m² where it is small.", "Where the asymmetry is near 1, Vzz's sign and axis say little.", "The remaining notes are on the crystal's structure and ground state.", "Another structure of this formula, one from Alexandria in space group R3m, lies 26 meV per atom below the crystal."]}, "run_times": {"this_property": ["r²SCAN single point with electric field gradients, 2 runs (12 atoms): 6 s (450 k-points) and 16 s (847 k-points) on 16 vCPUs (AMD EPYC).", "r²SCAN single point (12 atoms, 450 k-points): 17 s on 16 vCPUs (Intel Xeon).", "Together these used 10 vCPU-minutes."]}}